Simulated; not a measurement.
{"formula": "C30H26F8S2", "space_group": "P-1", "property": "orbital make-up of the electronic states", "method": {"name": "r²SCAN+rVV10, with Löwdin's projections of the states", "program": "our DFT code", "known_error": "In our tests on 61 crystals, our DFT code and VASP agreed within 0.05 eV on a centre and 1 point on a share nine times in ten, but another choice of orbitals often changes a share by 10 to 60% of itself, and typically moves a centre by 0.1 eV, or by 0.3 for an early metal's d and 0.7 for a metal's p."}, "notes": ["Our DFT code projects the states on free atoms' orbitals, made orthogonal by Löwdin's method, and our own script averages over energy, so counts and shares are approximate.", "A shell's centre is the mean energy of the middle 80% of its filled states, over all its element's atoms, and its marks are the means around their 10% and 90% points. Its count includes its share of the bonds, so a formally empty shell has one too.", "Energies are from the valence-band top, and states are counted down to −12 eV. A shell may have gaps between its marks, so its centre is a mean and needn't be a level. Weight in a distant band can pull a mark far out, and the centre too.", "The shares of the highest filled and the lowest empty state are means over any states that are degenerate with them. Those within 0.3 eV can differ, since a flatter band nearby can outweigh that state.", "The rest of the states lies in shells that aren't named, such as most elements' outer s, or in no orbital, as between the atoms.", "The remaining notes are on the crystal's structure and ground state.", "In a crystal of molecules, the gap in r²SCAN+rVV10 was typically 35 to 45% narrower than by G₀W₀ in our tests."], "caution": "Some of these results are doubtful; see the notes after them.", "structure": {"cell": {"a": 4.474, "b": 10.56, "c": 13.335, "alpha": 98.66, "beta": 93.62, "gamma": 100.28}, "sites": [["C", "2i", 0.0128, 0.1274, 0.4977], ["C", "2i", 0.2009, 0.9586, 0.5728], ["C", "2i", 0.2156, 0.0925, 0.5708], ["C", "2i", 0.2315, 0.905, 0.7492], ["C", "2i", 0.2396, 0.8458, 0.9256], ["C", "2i", 0.2054, 0.6451, 0.2471], ["C", "2i", 0.2847, 0.535, 0.2788], ["C", "2i", 0.3356, 0.3238, 0.6005], ["C", "2i", 0.3792, 0.9026, 0.6484], ["C", "2i", 0.3556, 0.7695, 0.2904], ["C", "2i", 0.402, 0.7928, 0.0097], ["C", "2i", 0.4078, 0.8527, 0.8301], ["C", "2i", 0.407, 0.2091, 0.6315], ["C", "2i", 0.405, 0.6477, 0.9843], ["C", "2i", 0.482, 0.4482, 0.6449], ["H", "2i", -0.0002, 0.8469, 0.734], ["H", "2i", 0.0124, 0.7848, 0.9048], ["H", "2i", 0.2022, 0.9437, 0.9554], ["H", "2i", 0.2072, 1.005, 0.7785], ["H", "2i", 0.1727, 0.5909, 0.9689], ["H", "2i", 0.2879, 0.811, 0.0791], ["H", "2i", 0.3885, 0.8014, 0.6172], ["H", "2i", 0.3669, 0.0844, 0.1498], ["H", "2i", 0.3634, 0.1525, 0.973], ["H", "2i", 0.4478, 0.7559, 0.7982], ["H", "2i", 0.3851, 0.0466, 0.3392], ["H", "2i", 0.474, 0.3752, 0.0828], ["H", "2i", 0.4823, 0.3865, 0.9528], ["S", "2i", 0.0551, 0.2957, 0.5009], ["F", "2i", -0.0255, 0.6304, 0.1754], ["F", "2i", 0.1337, 0.4167, 0.2369], ["F", "2i", 0.2488, 0.8659, 0.2542], ["F", "2i", 0.3972, 0.5521, 0.6134]], "relaxed_in": "r²SCAN+rVV10", "starting_structure": "a measured one from the Crystallography Open Database"}, "values": {"filled_shells": {"C 2p": {"electrons_per_atom": 2.7, "centre_eV": -5.36, "lower_mark_eV": -9.9, "upper_mark_eV": -2.0}, "H 1s": {"electrons_per_atom": 0.7, "centre_eV": -5.0, "lower_mark_eV": -10.1, "upper_mark_eV": -2.4}, "S 3p": {"electrons_per_atom": 3.8, "centre_eV": -4.0, "lower_mark_eV": -7.6, "upper_mark_eV": -0.6}, "F 2p": {"electrons_per_atom": 5.2, "centre_eV": -7.12, "lower_mark_eV": -10.1, "upper_mark_eV": -4.3}}, "shares_within_0.3_eV_of_the_valence_band_top_percent": {"C 2p": 59, "S 3p": 36, "F 2p": 3, "H 1s": 1, "the rest": 1}, "shares_within_0.3_eV_of_the_conduction_band_bottom_percent": {"C 2p": 87, "F 2p": 5, "S 3p": 4, "H 1s": 1, "the rest": 3}, "shares_of_the_highest_filled_state_percent": {"C 2p": 62, "S 3p": 32, "F 2p": 3, "H 1s": 1, "the rest": 1}, "shares_of_the_lowest_empty_state_percent": {"C 2p": 87, "F 2p": 5, "S 3p": 3, "H 1s": 1, "the rest": 4}}, "ground_state": {"method": "r²SCAN+rVV10", "program": "our DFT code", "energy_above_hull_meV_per_atom": 197, "magnetic_order": "none"}, "notes_on_the_results": {"notes": ["What a shell has below the lowest energy that is counted, as in the 2s bands of N, O and F, is left out, so its count can be short. That limit may run through a band here, so the marks and centres of H 1s and F 2p may depend on it.", "The remaining notes are on the crystal's structure and ground state.", "Its volume ends 5% smaller than in the measured structure from which it began. The calculation leaves out thermal and zero-point expansion."]}, "run_times": {"this_property": ["Our DFT code, r²SCAN+rVV10 single point with density of states (66 atoms, 54 k-points, 390-point k-mesh for the density of states): 3.3 min on 16 vCPUs (AMD EPYC)."]}}